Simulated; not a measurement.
{"molecule": "GaCl(NH3)", "what": "The cross section and rate for the ionisation of amminechlorogallium by electrons, with its polarisability, in the gas", "formula": "H3ClGaN", "ligands": {"NH3": "ammine"}, "about": "Each species is calculated as one molecule in vacuum, in its lowest form found. Molecules are chosen to fill series, and some have never been made.", "series": ["The ions of MCl(NH3), in the gas", "The ions of Ga(NH3)X, in the gas", "The ions of GaClL (L neutral), in the gas", "The ions of GaClₙ(NH3), in the gas"], "method": {"structure": "The lowest form found of the neutral, a singlet, from starts that the learned potential OrbMol-v2 proposed. It was relaxed in ωB97X-D3(BJ), in PySCF.", "cross_section": "The binary-encounter-Bethe (BEB) model of Kim and Rudd (Phys. Rev. A 50, 3954), a formula with no fitted constant, on the binding and kinetic energies of Hartree–Fock orbitals from PySCF 2.15.1. Those are in def2-TZVP. The level with the largest share (97%) of the orbital that ωB97X-D3(BJ)'s ion lacks is moved to ωB97M-V's vertical ionisation energy, as is any that lies above that, and the others keep Hartree–Fock's energies, which are often too deep. The rates depend strongly on those levels, so they're rougher than the peak. It's the total over all the ions that a collision gives, but leaves out excitation followed by autoionisation. Orbitals of like energies are listed together. Atoms beyond Ne have that basis uncontracted, and SBKJC core potentials, after Huo and Kim (Chem. Phys. Lett. 319, 576). Ionisation from those cores is left out.", "on_G₀W₀'s_levels": "The same sum, on ωB97X-D3(BJ)'s orbitals in that basis, with their binding energies from PySCF's G₀W₀ (density-fitted, by analytic continuation), and with no level moved. Each estimates a band of the photoelectron spectrum, without spin–orbit coupling, though beyond about 20 eV a real band often breaks up into satellites. Levels that DFT puts deeper than 40 eV only keep DFT's energies, and are marked so. A level's make-up is Löwdin's, in the free atoms' orbitals.", "dipole_and_polarisability": "ωB97M-V without its VV10 term, in PySCF, with all electrons in x2c-TZVPPall and diffuse functions. The polarisability is the electronic part alone, from the dipole in small static fields."}, "checks_against_measurements": ["On 13 measured peak cross sections of main-group molecules (etchants, CO2 and halides of Si, Ga, Ge and Sn), BEB on Hartree–Fock's levels is off by a mean of 1.54 Å² (20.6%), and it misses the limits that were set beforehand (20% in values, 50% in their differences, and 85% of those with the right sign). Its mean signed error is -9.8%, and its largest is 3.71 Å². Its differences between related molecules are 38% off, and 10 of the 11 that are clearly not zero have the right sign. On those 13, BEB on G₀W₀'s levels is off by 22.7%, and misses the limits too. On 7 more (alcohols, oxides of nitrogen and C2H2), which are too few to judge, the two are off by 12.5% and 20.6%, or 16.1% and 19.5% with a rough value for SiMe4.", "The rates, and the cross sections away from the peak, aren't checked.", "On 240 measured photoelectron bands up to 20 eV, of 50 small closed-shell molecules with no metal (matched in order), G₀W₀ is off by a mean of 0.24 eV (1.6%) and at most 1.0 eV, which passes the limit of 3% that was set beforehand. On 58 measured first bands of closed shells, many with heavy atoms, G₀W₀ is off by a mean of 0.15 eV (1.3%) and at most 0.5 eV, which passes the limit of 3% that was set beforehand. Radicals' aren't checked.", "On 16 measured polarisabilities (of hydrides, halides, three metallocenes and OsO4), ωB97M-V is off by a mean of 0.31 Å³ (3.6%), which passes the limit of 6% that was set beforehand, as do its trends. It had no case like this one, so this counts as unchecked."], "vertical_ionisation_energy_eV": {"ωB97M-V": 8.8, "PBE0-D3(BJ)": 8.65, "r²SCAN-D4": 8.62, "B2GP-PLYP-D3(BJ)": 8.73, "CCSD(T)": 8.87}, "Hartree–Fock_orbitals_[binding_eV,kinetic_eV,electrons]": [[8.5, 22.7, 2, "moved to the ionisation energy"], [11.3, 23.4, 4], [12.8, 33.0, 2], [14.9, 28.4, 2], [18.6, 35.9, 4], [27.6, 25.9, 2], [31.5, 348.9, 10], [32.5, 57.2, 2], [122.7, 166.7, 6], [178.8, 88.7, 2], [424.3, 601.9, 2]], "BEB_cross_section_Å²": {"10 eV": 0.267, "12 eV": 0.868, "15 eV": 2.28, "20 eV": 4.47, "30 eV": 7.28, "50 eV": 9.43, "70 eV": 9.77, "100 eV": 9.38, "200 eV": 7.42, "500 eV": 4.47, "1000 eV": 2.78}, "its_peak": {"eV": 68, "Å²": 9.77}, "BEB_rate_coefficient_for_Maxwellian_electrons_m³_per_s": {"kT = 2 eV": {"value": 4.5e-16, "with_the_methods'_highest_and_lowest_ionisation_energies": [4.3e-16, 4.9e-16]}, "kT = 3 eV": {"value": 3.1e-15, "with_the_methods'_highest_and_lowest_ionisation_energies": [3e-15, 3.2e-15]}, "kT = 5 eV": {"value": 1.7e-14, "with_the_methods'_highest_and_lowest_ionisation_energies": [1.7e-14, 1.8e-14]}, "kT = 10 eV": {"value": 7.7e-14, "with_the_methods'_highest_and_lowest_ionisation_energies": [7.7e-14, 7.9e-14]}}, "on_G₀W₀'s_levels": {"G₀W₀_levels_[binding_eV,kinetic_eV,electrons,make-up]": [[8.7, 26.0, 2, "47% Ga 4s, 27% Cl 3p"], [10.5, 25.6, 2, "91% Cl 3p"], [10.6, 22.9, 2, "94% Cl 3p"], [11.8, 36.4, 2, "45% N 2p, 38% Cl 3p"], [13.9, 25.7, 2, "37% Ga 4s, 30% N 2p"], [17.6, 36.8, 4, "66% N 2p, 32% H 1s"], [23.4, 114.4, 2, "64% Cl 3s, 27% Ga 3d"], [25.6, 254.6, 2, "73% Ga 3d, 24% Cl 3s"], [25.9, 354.6, 8, "100% Ga 3d"], [28.7, 50.2, 2, "60% N 2s, 35% H 1s"], [104.7, 165.6, 6, "100% Ga 3p", "DFT's"], [155.6, 87.9, 2, "100% Ga 3s", "DFT's"], [393.0, 601.4, 2, "100% N 1s", "DFT's"]], "BEB_cross_section_Å²": {"10 eV": 0.273, "12 eV": 1.09, "15 eV": 2.72, "20 eV": 5.1, "30 eV": 8.11, "50 eV": 10.4, "70 eV": 10.7, "100 eV": 10.2, "200 eV": 8.13, "500 eV": 4.93, "1000 eV": 3.08}, "its_peak": {"eV": 68, "Å²": 10.7}, "BEB_rate_coefficient_for_Maxwellian_electrons_m³_per_s": {"kT = 2 eV": 5.3e-16, "kT = 3 eV": 3.6e-15, "kT = 5 eV": 2e-14, "kT = 10 eV": 8.7e-14}, "agreement": "Its first level, at 8.71 eV, is 1% below ωB97M-V's vertical ionisation energy. Its peak is 9% above that on Hartree–Fock's levels, and its rate at kT = 3 eV is 17% above theirs."}, "in_ωB97M-V": {"dipole_moment_D": 4.49, "mean_polarisability_Å³": 9.74}, "atoms_in_ωB97X-D3(BJ)_Å": "Ga 0.000 0.000 0.000; Cl -1.007 1.743 1.055; N 1.878 0.648 1.523; H 2.047 1.623 1.301; H 1.455 0.630 2.445; H 2.765 0.158 1.556", "run_times": ["ωB97X-D3(BJ) relaxations of a neutral species, with its vibrations, and its single points in four functionals and with spin–orbit coupling, and its ions at that structure, its Hartree–Fock orbitals and its dipole in small fields, in PySCF (6 atoms): 256 s on 4 vCPUs (AMD EPYC).", "ωB97X-D3(BJ) single points of a neutral and its cation, with the neutral's Hartree–Fock orbitals and G0W0 levels, in PySCF (6 atoms): 33 s on 4 vCPUs (AMD EPYC)."]}